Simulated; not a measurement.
{"formula": "BaCo(PO4)F", "space_group": "P2_12_12_1", "property": "orbital make-up of the electronic states", "method": {"name": "r²SCAN+U (U = 2.3 eV on Co), with Löwdin's projections of the states", "program": "our DFT code", "known_error": "In our tests on eleven compounds of Cr to Ni, VASP's U, which acts on other orbitals than our DFT code's, gave the d states 1 to 9 points more of the valence edge, in one made the lowest empty state another band's, and moved the d states' centre up by up to 0.4 eV and the anion's p down by up to 0.6 in the five where those were compared, while another choice of orbitals often changes a share by 10 to 60% of itself."}, "notes": ["Our DFT code projects the states on free atoms' orbitals, made orthogonal by Löwdin's method, and our own script averages over energy, so counts and shares are approximate.", "A shell's centre is the mean energy of the middle 80% of its filled states, over all its element's atoms, and its marks are the means around their 10% and 90% points. Its count includes its share of the bonds, so a formally empty shell has one too.", "What a shell has below the lowest energy that is counted, as in the 2s bands of N, O and F, is left out, so its count can be short.", "Energies are from the valence-band top, and states are counted down to −12 eV, or −17 for Ba 5p. A shell may have gaps between its marks, so its centre is a mean and needn't be a level. Weight in a distant band can pull a mark far out, and the centre too.", "The U lowers the filled states of the shell that it acts on and raises the empty ones, so these figures depend on its size.", "The shares of the highest filled and the lowest empty state are means over any states that are degenerate with them. Those within 0.3 eV can differ, since a flatter band nearby can outweigh that state.", "The rest of the states lies in shells that aren't named, such as most elements' outer s, or in no orbital, as between the atoms. Most metals' empty p shells aren't projected on, so their neighbours' counts and shares take in part of that weight.", "The empty d shell of Ba is projected on for the shares, and not for the counts.", "The d shell of Ba is wide enough to take in part of the neighbours' states, so its weight in the filled states can be too high.", "These states are calculated without spin–orbit coupling, which would split Ba 5p.", "The remaining notes are on the crystal's structure and ground state.", "In our tests on oxides, the gap in r²SCAN with a U missed measured ones by 0.5 eV on average, and was about as often too wide as too narrow.", "r²SCAN+U can choose the wrong magnetic order, or give one to a crystal that really has none."], "caution": "The crystal's structure or ground state is in some doubt; see the notes after the results.", "values": {"filled_shells": {"Ba 5p": {"electrons_per_atom": 6.0, "centre_eV": -10.77, "lower_mark_eV": -10.9, "upper_mark_eV": -9.5}, "Co 3d": {"electrons_per_atom": 7.2, "centre_eV": -2.44, "lower_mark_eV": -5.2, "upper_mark_eV": -0.2}, "P 3p": {"electrons_per_atom": 1.1, "centre_eV": -5.55, "lower_mark_eV": -6.4, "upper_mark_eV": -3.0}, "O 2p": {"electrons_per_atom": 5.1, "centre_eV": -3.31, "lower_mark_eV": -6.7, "upper_mark_eV": -0.9}, "F 2p": {"electrons_per_atom": 5.8, "centre_eV": -3.6, "lower_mark_eV": -4.8, "upper_mark_eV": -2.2}}, "shares_within_0.3_eV_of_the_valence_band_top_percent": {"Co 3d": 63, "O 2p": 32, "F 2p": 2, "Ba 5d": 1, "the rest": 1}, "shares_within_0.3_eV_of_the_conduction_band_bottom_percent": {"Co 3d": 94, "O 2p": 2, "F 2p": 1, "the rest": 2}, "shares_of_the_highest_filled_state_percent": {"Co 3d": 63, "O 2p": 33, "F 2p": 3, "the rest": 1}, "shares_of_the_lowest_empty_state_percent": {"Co 3d": 94, "O 2p": 2, "F 2p": 1, "Ba 5d": 1, "the rest": 1}}, "structure": {"cell": {"a": 4.822, "b": 9.057, "c": 9.695}, "sites": [["Ba", "4a", 0.0166, 0.2395, 0.3101], ["Co", "4a", 0.0232, 0.4496, 0.9129], ["P", "4a", 0.0361, 0.0768, 0.9049], ["O", "4a", 0.0452, 0.7368, 0.6288], ["O", "4a", 0.0499, 0.5361, 0.4457], ["O", "4a", 0.0989, 0.4743, 0.7017], ["O", "4a", 0.1447, 0.9411, 0.3947], ["F", "4a", 0.0192, 0.1717, 0.5753]], "relaxed_in": "r²SCAN+U (U = 2.3 eV on Co)", "starting_structure": "a measured one from the Crystallography Open Database"}, "ground_state": {"method": "r²SCAN+U", "program": "our DFT code", "energy_above_hull_meV_per_atom": 0, "magnetic_order": "antiferromagnetic"}, "notes_on_the_results": {"notes": ["The highest energy at which Ba 5p holds most of the states is −10.61 eV, and the next band begins 2.05 eV above that.", "The remaining notes are on the crystal's structure and ground state.", "The electrons with a U may settle in several states, and this is the lowest that a search found in this cell."]}, "run_times": {"this_property": ["Our DFT code, r²SCAN+U single point with density of states, 2 runs (64 atoms, 3×3×3 k-mesh, 294-point k-mesh for the density of states, spin-polarised): 15 min each on 16 vCPUs (AMD EPYC).", "Of these, the runs added for the analysis of the shells (methods run: r²SCAN+U) used 3.9 vCPU-hours.", "Of these, the runs added for the analysis of the band edges (methods run: r²SCAN+U) used 4.0 vCPU-hours.", "A calculation may also rest on runs that weren't added for it."]}}